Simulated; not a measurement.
{"formula": "ZnTiO3", "space_group": "R-3", "property": "point defect", "of": {"defect": "Zn vacancy"}, "method": {"name": "HSE06 supercell at one k-point, with the atoms relaxed from where r²SCAN left them after a search in PBEsol, and corrected for its size, with r²SCAN's changes of energy in a larger supercell of 190 atoms", "program": "VASP 6.6.1, with our DFT code for the band gap and the permittivities, and pydefect 0.10.1 for the correction", "known_error": "This sort of defect wasn't checked systematically, but donors' levels deeper than 0.1 eV were 0.3 eV from measured ones on average, and anion vacancies' 0.5 eV; those tests had no larger supercell and no relaxation in the hybrid."}, "notes": ["Charges from +4 to −2 were calculated, in a supercell of 80 atoms whose images lie 10.1 Å apart. There, at one mean-value k-point, away from Γ, VASP relaxed 41 defect structures with PBEsol, and then, with r²SCAN, the best at each charge that the defect held. A relaxation stops, often at its first step in the second functional, once it is predicted to gain under 4 meV more in the first or 8 meV in the second, and that gain is counted. One that runs out of steps may have up to 50 meV left. The size correction (after Kumagai and Oba) uses a static permittivity of 20 to 26 by axis.", "At a charge of 0 or above, the vacancy's holes can bond the anions around it in many ways. So further starting structures brought those anions together, or moved one towards the empty site. The most promising new structures, if any, were also relaxed in r²SCAN, and count where it finds them clearly lower. A still lower one isn't ruled out.", "Each charge's spin was chosen at a k-point that splits degenerate levels, and in PBEsol unless another came close there, so a higher one may be the true one. Only the nearest neighbours are listed, so longer bonds may be left out.", "In such a compound of Ti, HSE06's gap may be too wide as well as too narrow, and the levels' depths err with it.", "The remaining notes are on the crystal's structure and ground state.", "In a wide-gap oxide of Ti, V, Nb, Ta, Mo or W, the gap in r²SCAN is typically 0 to 15% below the measured edge of absorption, by our tests."], "caution": "Some of these results are doubtful; see the notes after them.", "structure": {"cell": {"a": 5.071, "c": 13.874}, "sites": [["Zn", "6c", 0, 0, 0.1395], ["Ti", "6c", 0, 0, 0.3542], ["O", "18f", 0.0163, 0.3702, 0.9209]], "relaxed_in": "r²SCAN", "starting_structure": "a calculated one from the Materials Project"}, "values": {"host_band_gap_eV": 4.88, "stable_charges": [3, 2, -2], "further_charges_may_be_stable": true, "transition_levels": [{"charges": "+3/+2", "above_valence_band_eV": 1.07, "below_conduction_band_eV": 3.81}, {"charges": "+2/-2", "above_valence_band_eV": 1.23, "below_conduction_band_eV": 3.65}]}, "ground_state": {"method": "r²SCAN", "program": "our DFT code", "energy_above_hull_meV_per_atom": 9, "magnetic_order": "none"}, "notes_on_the_results": {"notes": ["VASP then relaxed the perfect cell and eight of the defect's structures in HSE06, on the same lattice. The perfect cell's atoms moved by up to 0.02 Å, which gained 0.14 eV, and the defect's structures were given the same moves beforehand. The valence-band top is the perfect cell's highest level, moved by r²SCAN's step from its k-point to the true top. The gap of 4.88 eV is HSE06's by our DFT code on r²SCAN's structure, plus the 0.11 eV by which relaxing widened it at the cell's k-point.", "With r²SCAN, VASP also relaxed the states that are stable or nearly so in a larger supercell, of 190 atoms whose images lie 13.6 Å apart, and corrected them likewise. That changed their energies by +0.08 eV at +3, +0.13 eV at +2, +0.16 eV at +1, +0.09 eV at 0, +0.02 eV at −1 and 0.00 eV at −2. HSE06 wasn't run in that cell, and its energies at those charges are given the same changes.", "As the Fermi level rises through the gap, the defect's charge goes from +3 to +2, then −2. (+3/+2) lies 1.07 eV above the valence-band top and 3.81 eV below the conduction-band bottom. (+2/−2) lies 1.23 eV above the valence-band top and 3.65 eV below the conduction-band bottom. It takes more than one electron at once (negative U), and there the charge +1 lies 0.17 eV higher, 0 lies 0.39 eV higher and −1 lies 0.37 eV higher.", "Counting from the valence-band top, the study from r²SCAN's energies, in HSE06's gap of 4.77 eV on r²SCAN's structure, has (+3/+2) at 0.93 eV; (+2/−2) at 1.09 eV.", "At a charge of −2, its 6 nearest O (at first 2.03 to 2.24 Å away) move about 0.1 Å outwards. At a charge of +2, with two unpaired electrons and 92% of the atoms' spin on two O, one O atom nearby moves 1.8 Å, into the empty site, and then has 1 O at 1.21 Å. At a charge of +3, with one unpaired electron and 78% of the atoms' spin on two O, one O atom nearby moves 2.0 Å, into the empty site, and then has 2 O at 1.30 to 1.36 Å.", "At a charge of 0 it can rearrange, but the best such structure that was found misses being stable by 0.39 eV where it comes nearest: one O atom nearby moves 1.0 Å, and then has 1 O at 1.45 Å, while one other O atom moves 0.6 Å.", "At a charge of +4 the run of a structure that isn't among the stable ones in r²SCAN didn't finish soundly, and is left out.", "The defect's own relaxation in HSE06 gained 0.11 eV at +3, 0.12 eV at +2, 0.04 eV at +1, 0.03 eV at 0, 0.03 eV at −1 and 0.01 eV at −2.", "The following capture's numbers are only for information, and aren't settled, since one of its two states isn't counted as stable. At a charge of +2 the defect can capture an electron from the conduction-band bottom, which frees 3.48 eV. The atoms then rearrange, by 10.1 amu^½ Å in mass-weighted distance, and give 1.87 eV to phonons, so the emission peaks at 1.61 eV. Of that relaxation, 0.30 eV is the correction for the cell's size, mostly for the ions' polarisation beyond it. The motion and its forces are only those within the cell. An atom moves by 1.5 Å or more, so that distance is too long if a like site lies nearer. By the forces that set off that motion, the phonons' mean energy is 97 meV, and so the Huang–Rhys factor is 19. That makes the band 1.00 eV wide at half its height in the cold, and 1.03 eV at 300 K. The two states' parabolas cross 0.35 eV up, which is the classical barrier to capture without light. Any error in HSE06's gap passes into these energies. This capture is at the level (+2/+1), 1.40 eV above the valence-band top and 3.48 eV below the conduction-band bottom. That isn't among the levels above, since the state at a charge of +1 misses being stable by 0.17 eV where it comes nearest. In that state, with one unpaired electron and 94% of the atoms' spin on two O, one O atom nearby moves 1.0 Å, and then has 1 O at 1.31 Å, while one other O atom moves 0.6 Å.", "The study in r²SCAN has these doubts, which the hybrid hasn't tested. With the Fermi level at the valence-band top, Ti on Zn's site and a distant vacancy of Ti together cost 1.9 eV less, so there this vacancy may turn into such a pair.", "The remaining notes are on the crystal's structure and ground state.", "Only estimates put some other structures of this formula higher, so one may still be lower. They rest partly on a stored DFT result in our DFT code's r²SCAN, and partly on structures that a learned potential relaxed, and DFT didn't."]}, "run_times": {"this_property": ["Our DFT code, r²SCAN single point (10 atoms, 98 k-points): 4 s on 4 vCPUs (AMD EPYC 9R14).", "Our DFT code, HSE06 single point with band energies (10 atoms, 4×4×4 k-mesh, bands at 4 k-points): 33 s on 16 vCPUs (AMD EPYC).", "Our DFT code, r²SCAN single point with band energies (10 atoms, 6×6×6 k-mesh, bands at 4 k-points): 7 s on 4 vCPUs (AMD EPYC).", "Our DFT code, r²SCAN DFPT Γ-point phonons, permittivity and Born charges with their ground state (10 atoms, 98 k-points, further k-points of its own for the field's response): 13 s on 16 vCPUs (AMD EPYC).", "pydefect, finite-size charge corrections, 62 runs: 2 to 3 s each on 4 vCPUs, summing to 2.3 min.", "Its runs, timed or not, include those on the perfect crystal, and the semilocal search for the defect's structures."]}}